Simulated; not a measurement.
{"formula": "Li3Zn2SbO6", "space_group": "C2/m", "property": "point defect", "of": {"defect": "Sb vacancy"}, "method": {"name": "DD-RSH-CAM supercell at one k-point, with the atoms held where r²SCAN left them after a search in PBEsol, and corrected for its size", "program": "VASP 6.6.1, with our DFT code for the band gap and the permittivities, and pydefect 0.10.1 for the correction"}, "notes": ["Charges from +3 to −5 were calculated, in a supercell of 96 atoms whose images lie 10.4 Å apart. There, at one mean-value k-point, away from Γ, VASP relaxed 75 defect structures with PBEsol, and then, with r²SCAN, the best at each charge that the defect held. A relaxation stops, often at its first step in the second functional, once it is predicted to gain under 4 meV more in the first or 8 meV in the second, and that gain is counted. One that runs out of steps may have up to 50 meV left. The size correction (after Kumagai and Oba) uses a static permittivity of 14 to 25 by axis.", "Each charge's spin was chosen at a k-point that splits degenerate levels, and in PBEsol unless another came close there, so a higher one may be the true one. Only the nearest neighbours are listed, so longer bonds may be left out.", "In our tests on nine oxides of Zn, Cd or main-group metals, DD-RSH-CAM's gap was always wider than the measured one, by 0.7 eV on average. So this gap may be too wide, and levels may lie nearer one edge or both than is given.", "The remaining notes are on the crystal's structure and ground state.", "The gap in r²SCAN is typically 20 to 30% too narrow, by our tests."], "caution": "Some of these results are doubtful; see the notes after them.", "structure": {"cell": {"a": 5.246, "b": 9.035, "c": 5.181, "beta": 110.21}, "sites": [["Li", "2a", 0, 0, 0], ["Li", "4g", 0, 0.329, 0], ["Zn", "4h", 0, 0.1664, 0.5], ["Sb", "2d", 0, 0.5, 0.5], ["O", "4i", 0.263, 0, 0.7284], ["O", "8j", 0.235, 0.3425, 0.7356]], "relaxed_in": "r²SCAN", "starting_structure": "a calculated one from the Materials Project"}, "values": {"host_band_gap_eV": 6.36, "stable_charges": null, "transition_levels": [{"charges": "+3/+2", "above_valence_band_eV": null, "below_conduction_band_eV": null}, {"charges": "+2/0", "above_valence_band_eV": null, "below_conduction_band_eV": null}, {"charges": "0/-1", "above_valence_band_eV": null, "below_conduction_band_eV": null}, {"charges": "-1/-4", "above_valence_band_eV": null, "below_conduction_band_eV": null}, {"charges": "-4/-5", "above_valence_band_eV": 3.73, "below_conduction_band_eV": 2.63}]}, "ground_state": {"method": "r²SCAN", "program": "our DFT code", "energy_above_hull_meV_per_atom": 13, "magnetic_order": "none"}, "notes_on_the_results": {"notes": ["VASP then ran DD-RSH-CAM on eight of the defect's structures and on the perfect cell, with the atoms held. Those are the states that were stable in r²SCAN or might become so, and the hybrid hasn't tested any other charge. The valence-band top is the perfect cell's highest level, moved by r²SCAN's step from its k-point to the true top, and the gap of 6.4 eV is DD-RSH-CAM's by our DFT code. These values leave out spin–orbit coupling, which hardly changes the ground state's gap. DD-RSH-CAM's share of exact exchange falls from 100% at short range to 28% at long range, which is the inverse of the crystal's electronic permittivity, and is half way between at 0.3 Å.", "The study in r²SCAN has these doubts. At a charge of +2, but for the move of the valence-band top to HSE06's, holes are bound hardly more deeply than in the perfect crystal, if at all, and may lie on the host. So that charge isn't counted. With the Fermi level at the conduction-band bottom, Zn on Sb's site and a distant vacancy of Zn together cost 2.7 eV less, so there this vacancy may turn into such a pair. By this method a hole also traps itself in the perfect crystal, by 0.65 eV, so no more than the rest of its depth binds it to the defect. Whether a charge more positive than −3 is stable isn't known, since that turns on an energy that this method can't give. The hybrid ran only on its structures, so a level beside a charge of +2 isn't settled here either.", "As the Fermi level rises through the gap, the defect's charge seems to go from +3 to +2, then 0, then −1, then −4, then −5. (+3/+2) isn't settled, and came out 0.63 eV above the valence-band top and 5.73 eV below the conduction-band bottom. (+2/0) isn't settled: at a charge of +1, a further electron may well be held like the one before it, but this method can't show by how much. Whatever that state's energy, the charges +2 and 0 cross 2.09 eV above the valence-band top and 4.26 eV below the conduction-band bottom. The charge of 0 may not be stable at all, since the state at a charge of +1 may lie lower. (0/−1) isn't settled, and came out 2.66 eV above the valence-band top and 3.69 eV below the conduction-band bottom. (−1/−4) isn't settled: at a charge of −3, a further hole may well be held like the one before it, but this method can't show by how much. Whatever that state's energy, the charges −2 and −4 cross 3.23 eV above the valence-band top and 3.13 eV below the conduction-band bottom. The charge of −1 may not be stable at all, since the state at a charge of −3 may lie lower. (−4/−5) lies 3.73 eV above the valence-band top and 2.63 eV below the conduction-band bottom.", "Counting from the valence-band top, the study from r²SCAN's energies, in HSE06's gap of 4.5 eV, has (+3/+2) at 0.47 eV; (+2/0) unsettled at 0.92 eV; (0/−1) at 1.68 eV; (−1/−4) unsettled at 2.06 eV; (−4/−5) at 2.73 eV. That puts (+3/+2) 4.08 eV, (0/−1) 2.86 eV and (−4/−5) 1.81 eV below HSE06's conduction-band bottom. That study's energy at a charge of −4 isn't plain r²SCAN's, whose self-interaction tends to spread a carrier. The trapped hole's energy is taken from its orbital, as calculated in the same structure without that carrier. Not all of that study's levels are settled.", "At a charge of −5, its 6 nearest O (at first 2.00 Å away) move about 0.3 Å outwards. At a charge of −4, with one unpaired electron and 86% of the atoms' spin on one O, its 6 nearest O (at first 2.00 Å away) move about 0.25 Å outwards. At a charge of −1, one O atom nearby moves 1.7 Å, into the empty site, and then has 2 O at 1.48 Å. At a charge of 0, with one unpaired electron and 95% of the atoms' spin on three O, one O atom nearby moves 1.7 Å, into the empty site, and then has 2 O at 1.38 Å. At a charge of +2, with three unpaired electrons and 76% of the atoms' spin on three O, one O atom nearby moves 1.6 Å, and then has 1 O at 1.34 Å, while one other O atom moves 1.5 Å towards the site, and 4 atoms have between them formed 2 O–O bonds of 1.34 to 1.37 Å.", "At a charge of 0, DD-RSH-CAM leaves a force of 3.1 eV/Å, net of any in the perfect cell, on an atom, so that state might gain up to some tenths of an eV by relaxing. With self-interaction taken out, the study in r²SCAN traps a hole 2.73 eV from the valence-band top, at a charge of −4. Methods can differ by half an eV or more on such a carrier, even on one structure.", "At a charge of +1 at least one starting structure didn't settle, or rearranged the whole cell, and is left out. At a charge of −3 or above, the vacancy's holes can bond the anions around it in many ways. So further starting structures brought those anions together, or moved one towards the empty site. The most promising new structures, if any, were also relaxed in r²SCAN, and count where it finds them clearly lower. A still lower one isn't ruled out. At a charge of −5 the correction for the cell's size is 4.6 eV. It takes the charge as a point, and hasn't been tested here at so high a charge, so what rests on that state is less sure than usual.", "These further numbers aren't settled. By DD-RSH-CAM's own states, at +3, +2, 0, −1, −2, −4 and −5, (−1/−4) lies 2.96 eV below the conduction-band bottom."], "on_the_method": {"known_error": "This sort of defect wasn't checked systematically, but donors' levels deeper than 0.1 eV were 0.4 eV from measured ones on average, and anion vacancies' 0.2 eV."}}, "run_times": {"this_property": ["Our DFT code, r²SCAN DFPT permittivity and Born charges with their ground state (12 atoms, 100 k-points, further k-points of its own for the field's response): 10 s on 16 vCPUs (AMD EPYC).", "Our DFT code, RPA@r²SCAN dielectric matrix at one q-point with its ground state (12 atoms, 5 k-points, 1,034 empty bands, 150 eV screening cutoff): 13 s on 16 vCPUs (AMD EPYC).", "Our DFT code, DD-RSH-CAM single point (12 atoms, 40 k-points): 19 s on 16 vCPUs (AMD EPYC).", "Our DFT code, DD-RSH-CAM's screened stand-in single point with band energies (12 atoms, 40 k-points, bands at 2 k-points): 39 s on 16 vCPUs (AMD EPYC).", "Our DFT code, r²SCAN single point (12 atoms, 100 k-points): 9 s on 4 vCPUs (AMD EPYC).", "Our DFT code, HSE06 single point with band energies (12 atoms, 40 k-points, bands at 2 k-points): 23 s on 16 vCPUs (AMD EPYC).", "Our DFT code, r²SCAN single point with band energies (12 atoms, 180 k-points, bands at 4 k-points): 12 s on 4 vCPUs (AMD EPYC).", "Our DFT code, r²SCAN DFPT Γ-point phonons, permittivity and Born charges with their ground state (12 atoms, 100 k-points, further k-points of its own for the field's response): 21 s on 16 vCPUs (AMD EPYC).", "pydefect, finite-size charge corrections, 100 runs: 2 to 5 s each on 4 vCPUs, summing to 4.1 min.", "Its runs, timed or not, include those on the perfect crystal, and the semilocal search for the defect's structures."]}}